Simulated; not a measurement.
{"formula": "Cs2W3O9(TeO3)", "space_group": "P6_3", "property": "relaxed structure and ground state", "method": {"name": "SCAN", "program": "VASP 6.6.1", "in_general": "The crystal is relaxed with density functional theory in VASP, a plane-wave PAW code, using SCAN, a meta-GGA functional, with spin. DFT starts from a learned potential's guess (PET-MAD or PET-OMat) where that lies near the starting structure, and from the starting structure too where the guess goes far. A few collinear magnetic orders are tried wherever a moment survives, and the relaxation keeps the starting symmetry unless such an order lowers it. All this is at 0 K, for perfectly ordered crystals, without zero-point energy, spin–orbit coupling, a Hubbard U or long-range dispersion forces. VASP gives the energies, forces and stresses, and our own optimiser moves the atoms and the cell, with the stress corrected for the finite cutoff."}, "structure": {"cell": {"a": 7.325, "c": 12.487}, "sites": [["Cs", "2b", "1/3", "2/3", 0], ["Cs", "2b", "1/3", "2/3", 0.361], ["W", "6c", 0.1442, 0.3383, 0.6668], ["Te", "2a", 0, 0, 0.4302], ["O", "6c", 0.0895, 0.5483, 0.6302], ["O", "6c", 0.1221, 0.249, 0.1755], ["O", "6c", 0.1279, 0.8666, 0.5027], ["O", "6c", 0.1935, 0.3873, 0.803]], "relaxed_in": "SCAN", "starting_structure": "a measured one from the Crystallography Open Database", "before_relaxation": {"space_group": "P6_3", "cell": {"a": 7.328, "c": 12.408}, "sites": [["Cs", "2b", "1/3", "2/3", 0], ["Cs", "2b", "1/3", "2/3", 0.3569], ["W", "6c", 0.1459, 0.3387, 0.6635], ["Te", "2a", 0, 0, 0.4269], ["O", "6c", 0.0883, 0.5483, 0.6253], ["O", "6c", 0.1226, 0.2493, 0.1731], ["O", "6c", 0.1284, 0.8664, 0.4988], ["O", "6c", 0.1942, 0.39, 0.8012]]}}, "values": {"volume_Å3_per_atom": 16.12, "density_g_per_cm3": 6.51, "formation_energy_eV_per_atom": -2.181, "band_gap_eV": 3.28, "least_direct_gap_eV": 3.29, "magnetic_order": "none"}, "measured": ["Measured at an unlisted temperature: a = 7.328 Å and c = 12.408 Å (Zhao et al., Crystal Growth & Design, 2015; COD 4513481). The relaxed volume is 0.6% larger. In the measured cell, the relaxed fractional coordinates put every atom within 0.04 Å of its measured place."], "notes_on_the_results": {"notes": ["Relaxed Cs₂W₃O₉(TeO₃): space group P6_3, 36 atoms in the primitive cell, 16.12 Å³ per atom, 6.51 g/cm³", "Neighbours: Cs1 has 15 O at 3.03 to 3.71 Å. Cs2 has 15 O (3 at 3.12 and 12 at 3.52 to 3.75 Å) [3 more O at 3.94 Å]. W has 6 O at 1.74 to 2.12 Å [WO₆ octahedron, uneven bonds, angles 80 to 100°]. Te has 3 O at 1.89 Å [TeO₃ trigonal pyramid]. O1 has 2 W at 1.83 and 2.04 Å (139° apart) and 1 Cs at 3.14 Å. O2 has 2 W at 1.82 and 2.05 Å (149° apart) and 2 Cs at 3.44 and 3.52 Å. O3 has 1 Te at 1.89 Å, 1 W at 2.12 Å (Te–O–W 132°) and 3 Cs (1 at 3.12, 1 at 3.67 and 1 at 3.71 Å). O4 has 1 W at 1.74 Å and 3 Cs (1 at 3.03 and 2 at 3.75 Å). The shortest W–W distance is 3.62 Å.", "Formation energy: −2.181 eV per atom, from bcc Cs (space group Im-3m), bcc W (space group Im-3m), trigonal Te (space group P3_121) and O₂ molecules.", "Magnetism: no moments survive from a start with parallel spins.", "Band gap (SCAN): 3.28 eV, indirect, from K to Γ. The least direct gap is 3.29 eV, at Γ."]}, "run_times": {"this_calculation": ["The learned potential PET-MAD, first guess at the structure, which DFT may not use (36 atoms): 14 s on 4 vCPUs (Intel Xeon).", "VASP, SCAN single point (36 atoms, 18 k-points, spin-polarised, light settings): 2.2 h on 4 vCPUs (AMD EPYC).", "VASP, SCAN single point (36 atoms, 48 k-points): 7.1 min on 16 vCPUs (AMD EPYC).", "The learned potential PET-OMat, finite-difference Hessian to precondition DFT's relaxation (36 atoms): 18 s on 4 vCPUs (Intel Xeon).", "VASP, SCAN relaxation (36 atoms, 18 k-points, 5 steps): 26 min on 16 vCPUs (AMD EPYC).", "VASP, SCAN single point with band energies (36 atoms, 32 k-points, bands at 46 k-points): 31 min on 16 vCPUs (AMD EPYC).", "Together these used 26 vCPU-hours."]}}